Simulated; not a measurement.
{"formula": "Sr2GeSe3", "space_group": "C2/c", "property": "lattice thermal conductivity", "of": {"temperature_K": 300}, "method": {"name": "harmonic phonons by finite displacements in r²SCAN+rVV10", "program": "Our DFT code for the forces and phonopy 4.13 for the interpolation, with our own scripts for the force constants and sums", "known_error": "In our tests of r²SCAN, 11 of 136 crystals with a measured structure had an imaginary mode, and in 7 crystals whose lowest mode was at 20i to 73i cm⁻¹, VASP's lay within 9 cm⁻¹ of it."}, "notes": ["The remaining notes are on the crystal's structure and ground state.", "The gap in r²SCAN+rVV10 is typically 20 to 30% too narrow, by our tests."], "caution": "Some of these results are doubtful; see the notes after them.", "values": {"conductivity_W_per_m_K": null}, "structure": {"cell": {"a": 13.571, "b": 6.158, "c": 8.595, "beta": 108.47}, "sites": [["Sr", "8f", 0.1687, 0.0014, 0.0843], ["Ge", "4e", 0, 0.4674, 0.25], ["Se", "4e", 0, 0.0554, 0.25], ["Se", "8f", 0.1567, 0.499, 0.5785]], "relaxed_in": "r²SCAN+rVV10", "starting_structure": "a calculated one from the Alexandria database"}, "ground_state": {"method": "r²SCAN+rVV10", "program": "our DFT code", "energy_above_hull_meV_per_atom": 90, "magnetic_order": "none"}, "notes_on_the_results": {"notes": ["No conductivity was calculated, since the Boltzmann equation needs every phonon to be real.", "There are imaginary modes at 3 of the 6 wavevectors that were calculated. The lowest calculated mode is 65i cm⁻¹ at Γ. It has 79% of its kinetic energy on Ge and 18% on Se, and moves the atoms mostly along c. Ge moves furthest. So the crystal would distort at 0 K, unless zero-point motion prevents it. Heat can make such a structure stable, which harmonic phonons can't show."]}, "run_times": {"this_property": ["Our DFT code, r²SCAN+rVV10 single point, 86 runs: from 14 s (12 atoms, 96 k-points) to 66 s (24 atoms, 48 k-points) on 16 vCPUs, summing to 56 min.", "Our DFT code, r²SCAN DFPT permittivity and Born charges with their ground state (12 atoms, 50 k-points, 147-point k-mesh for the density and further k-points of its own for the field's response): 1.8 min on 16 vCPUs (Intel Xeon).", "phonopy, phonon spectrum and thermal properties from given force constants (12 atoms): 4 s on 4 vCPUs (AMD EPYC).", "phonopy, phonon density of states from given force constants (12 atoms): 3 s on 4 vCPUs (AMD EPYC).", "Together these used 15 vCPU-hours."]}}